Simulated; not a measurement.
{"formula": "Sc6MgTe2", "space_group": "P-62m", "property": "optical response and colour of a metal", "method": {"name": "r²SCAN", "program": "dft", "known_error": "In our tests on 21 metals, its reflectance near 633 nm missed the measured one by 4 percentage points in the median, but by 19 to 28 in copper, TiN and AuAl₂, and in an earlier test by 38 in VN."}, "notes": ["The spectrum is that of independent particles, without local fields or spin–orbit coupling. The free electrons' damping isn't calculated, but taken as 0.1 eV. The transitions between bands are smeared by 0.1 eV, and their lifetimes, which would smooth peaks and dips, are left out.", "A reflectance is a flat surface's at normal incidence, and the colour is that of its mirror reflection in daylight. They and ε are means over polarisations. The film is free-standing and has that mean ε, and the sunlight is AM1.5G. The sphere is far smaller than the wavelength, and a value for a range is a mean over photon energy.", "These are the figures of the magnetic order that is given, and can change much with that order. The plasma energy and colour can be far off if the moments are false.", "The lowest plasmon is taken as the first energy at which ε₁ rises through zero with an ε₂ under 2, or under 5 if that zero is sharp. The strongest peak of energy loss can lie far higher. Over 8 eV ε₁ often grazes zero, so the plasmon can be many eV wide, and another zero could have counted. Its energy hasn't been tested against measurement."], "caution": "The crystal's structure or ground state is in some doubt; see the notes after the results.", "structure": {"cell": {"a": 7.903, "c": 3.889}, "sites": [["Sc", "3f", 0.3997, 0, 0], ["Sc", "3g", 0.7385, 0, 0.5], ["Mg", "1a", 0, 0, 0], ["Te", "2d", "1/3", "2/3", 0.5]], "relaxed_in": "r²SCAN", "starting_structure": "a calculated one from the Alexandria database"}, "values": {"unscreened_plasma_energy_of_free_electrons_eV": 2.23, "least_unscreened_plasma_energy_over_polarisations_eV": 1.49, "polarisation_of_plasmon_and_onset": "along c", "lowest_plasmon_eV": 14.71, "interband_onset_eV": null, "reflectance_percent": {"450 nm": 42, "550 nm": 42, "633 nm": 49, "650 nm": 51}, "permittivity_at_633_nm": {"ε1": -1.5, "ε2": 13}, "interband_ε2": {"0.5 eV": 49, "0.75 eV": 29, "1 eV": 27, "1.25 eV": 22, "1.5 eV": 22, "2 eV": 12, "3 eV": 8.5, "5 eV": 9.7}, "plasmonic_quality_−ε1/ε2_at_633_nm": 0.12, "colour_CIELAB": {"L*": 72, "a*": 4, "b*": 3, "C*": 5}, "sunlight_absorbed_by_an_opaque_piece_percent": 50, "daylight_through_a_10_nm_film_percent": 37, "width_of_hyperbolic_range_eV": 0.0, "absorption_of_a_small_sphere_in_water_um2_per_um3": {"400 to 700 nm": 22, "700 to 1350 nm": 6.5}, "mean_interband_ε2_from_800_to_2500_nm": 28}, "ground_state": {"method": "r²SCAN", "program": "dft", "energy_above_hull_meV_per_atom": 81, "magnetic_order": "ferromagnetic", "kind_of_order_is_decided_in_this_method": false}, "notes_on_the_results": {"notes": ["The free electrons' plasma energy is 2.23 eV (1.5 across c and 3.2 along c). The plasmon is given for light polarised along c, where the crystal conducts best. That polarisation's ε₁ first rises through zero at 0.75 eV, but with an ε₂ of 30 that is too damped to count as a plasmon. The lowest zero that is sharp, or has little loss, is the plasmon at 14.71 eV.", "Up to 8 eV, the mean ε₂ of the transitions between bands has a local peak of 9.5 at 5.0 eV. For light polarised along c, the ε₂ of the transitions between bands is already over 1 at 0.3 eV, the lowest energy that is looked at, so no onset is given. A clear window, in which it stays under 1 just above the plasmon, is looked for only where the plasmon lies under 5 eV.", "Between 0.5 and 5 eV, a small sphere of it in water absorbs with its most prominent peak at 3.52 eV, where its cross-section for each volume is 41 μm² per μm³ and ε is 0.31 + 7.0i. By 5 eV that cross-section has risen further, to 49. The sphere's plasmon needs ε₁ near −3.5 and a small ε₂.", "From 4.51 eV to 5.11 eV, ε₁ is negative for one polarisation and positive for another, and that is the widest of several such stretches. But to count as hyperbolic it has to be larger in size than ε₂ in both, and no such range is 0.05 eV wide. Within that stretch it comes nearest at 5.00 eV, where ε is 1.3 + 11i across c and −0.80 + 7.0i along c.", "The remaining notes are on the crystal's structure and ground state.", "The magnetic order is undecided, since the lowest states are too close to rank with confidence. DFT often gives a metal weak moments that the real one lacks, so this one's may not be real."]}, "run_times": {"this_property": ["r²SCAN single point with independent-particle optics (9 atoms, 686 k-points, 147 bands, k·p interpolation between the k-points, spin-polarised): 2.5 min on 16 vCPUs (Intel Xeon)."]}}